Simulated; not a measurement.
{"formula": "Sc5Mg2Ir2Pd", "space_group": "P4/mbm", "property": "orbital make-up of the electronic states", "method": {"name": "r²SCAN, with Löwdin's projections of the states", "program": "our DFT code", "known_error": "In our tests on 61 crystals, our DFT code and VASP agreed within 0.05 eV on a centre and 1 point on a share nine times in ten, but another choice of orbitals often changes a share by 10 to 60% of itself, and typically moves a centre by 0.1 eV, or by 0.3 for an early metal's d and 0.7 for a metal's p."}, "notes": ["Our DFT code projects the states on free atoms' orbitals, made orthogonal by Löwdin's method, and our own script averages over energy, so counts and shares are approximate.", "A shell's centre is the mean energy of the middle 80% of its filled states, over all its element's atoms, and its marks are the means around their 10% and 90% points. Its count includes its share of the bonds, so a formally empty shell has one too.", "Energies are from the Fermi level, and states are counted down to −12 eV, or −17 for Sc 3d. A shell may have gaps between its marks, so its centre is a mean and needn't be a level. Weight in a distant band can pull a mark far out, and the centre too.", "Densities of states are of both spins, and are converged to about 5%, except beside narrow peaks and in dips. Those at the Fermi level are averaged over about 0.1 eV, so beside a steep edge they take in its tail.", "The rest of the states lies in shells that aren't named, such as most elements' outer s, or in no orbital, as between the atoms. Most metals' empty p shells aren't projected on, so their neighbours' counts and shares take in part of that weight.", "The d shell of Sc is wide enough to take in part of the neighbours' states, so its weight in the filled states and at the Fermi level can be too high.", "These states are calculated without spin–orbit coupling, which would split Ir 5d."], "structure": {"cell": {"a": 11.064, "c": 3.382}, "sites": [["Sc", "2c", 0, 0.5, 0.5], ["Sc", "8j", 0.069, 0.1981, 0.5], ["Mg", "4g", 0.1761, 0.6761, 0], ["Ir", "4g", 0.3654, 0.8654, 0], ["Pd", "2a", 0, 0, 0]], "relaxed_in": "r²SCAN", "starting_structure": "a calculated one from the Alexandria database"}, "values": {"filled_shells": {"Sc 3d": {"electrons_per_atom": 1.9, "centre_eV": -1.99, "lower_mark_eV": -3.9, "upper_mark_eV": -0.2}, "Ir 5d": {"electrons_per_atom": 8.2, "centre_eV": -2.87, "lower_mark_eV": -3.8, "upper_mark_eV": -1.7}, "Pd 4d": {"electrons_per_atom": 9.3, "centre_eV": -3.53, "lower_mark_eV": -4.1, "upper_mark_eV": -2.6}}, "states_at_the_fermi_level_per_eV_per_atom": 0.97, "mean_states_per_eV_per_atom_in_ranges_from_the_fermi_level": {"−1.5 to 0 eV": 0.56, "−0.3 to 0 eV": 0.9, "0 to 0.3 eV": 0.69, "0 to 1.5 eV": 0.79}, "shares_at_the_fermi_level_percent": {"Sc 3d": 57, "Ir 5d": 7, "Pd 4d": 2, "the rest": 34}, "states_at_the_fermi_level_per_eV_per_atom_of_its_element": {"Sc 3d": 1.1, "Ir 5d": 0.34, "Pd 4d": 0.2}}, "ground_state": {"method": "r²SCAN", "program": "our DFT code", "energy_above_hull_meV_per_atom": 87, "magnetic_order": "none"}, "notes_on_the_results": {"notes": ["Within 1.5 eV of the Fermi level the density of states, per eV and atom and averaged over about 0.1 eV, is highest (1.09) at −0.05 eV. Within 1.5 eV of the Fermi level it is lowest (0.35) at −1.10 eV."]}, "run_times": {"this_property": ["Our DFT code, r²SCAN single point with density of states (20 atoms, 176 k-points, 684-point k-mesh for the density of states): 65 s on 16 vCPUs (Intel Xeon)."]}}